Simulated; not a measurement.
{"formula": "Cu2HgSnTe2S2", "space_group": "Fmm2", "property": "Seebeck coefficient against doping and temperature", "of": {"carriers": "electrons"}, "method": {"name": "Boltzmann equation at a constant relaxation time, on r²SCAN's bands with spin–orbit coupling and without rVV10", "program": "The DFT code and BoltzTraP2 26.3.1", "known_error": "In our tests on six undoped semimetals at 300 K, it had the wrong sign in four, and missed the measured coefficients by 9 to 177 μV/K. In later tests with the DFT code on ScAs and WSi₂, whose bands overlap by over 1 eV, it had the right signs, and missed their small coefficients by up to 7 μV/K. Our only test on a doped crystal whose bands overlap by over 0.1 eV in r²SCAN was Cu₃SbSe₄, which is really a semiconductor, and there it missed measured coefficients by up to 340 μV/K."}, "notes": ["BoltzTraP2 interpolated the bands from 488 k-points that symmetry leaves distinct, and misses further points near the edges by about 1 meV.", "Each mass is that of one parabolic band with as many electrons and the same conductivity or Seebeck coefficient. Those are of the electrons alone, and count the undoped crystal's own among them.", "The values without an axis are for grains of all orientations side by side.", "While one sign of carrier conducts, the coefficient depends on how the relaxation time changes with energy, and not on its length. The second set of values has scattering in proportion to the density of states, which in doped crystals missed measurements by more, nearly always falling short, and sometimes had the wrong sign. Among undoped semimetals it had the measured sign in CoSi, NbP, NbAs, TaAs and ScAs, but on r²SCAN's bands not in Fe₂VAl.", "Doping only moves the Fermi level in the static crystal's bands, which is crude at 10²¹ per cm³. Phonon drag and polarons are left out, and whether the crystal can be so doped or so heated isn't calculated.", "The remaining notes are on the crystal's structure and ground state.", "r²SCAN+rVV10 puts Cu's and Ag's filled d levels too high, so such a compound's gap is typically 0.6 to 1.1 eV too narrow, and can close."], "caution": "Some of these results are doubtful; see the notes after them.", "structure": {"cell": {"a": 8.352, "b": 8.325, "c": 11.6}, "sites": [["Cu", "8b", 0.25, 0.25, 0], ["Hg", "4a", 0, 0, 0.2145], ["Sn", "4a", 0, 0, 0.7156], ["Te", "8d", 0.2477, 0, 0.8709], ["S", "8c", 0, 0.2385, 0.5868]], "relaxed_in": "r²SCAN+rVV10", "starting_structure": "a calculated one from the Open Quantum Materials Database"}, "values": {"net_doping_per_cm3": [1e+18, 1e+19, 1e+20, 1e+21], "seebeck_coefficient_microvolt_per_K": {"300 K": [5, -1, -43, null], "600 K": [-5, -11, -61, null], "900 K": [-13, -18, -59, -52]}, "seebeck_coefficient_with_scattering_by_density_of_states_microvolt_per_K": {"300 K": [-66, -66, -20, null], "600 K": [-73, -71, -42, null], "900 K": [-68, -67, -50, 21]}, "seebeck_coefficient_by_axis_microvolt_per_K": {"a": {"300 K": [-32, -33, -37, null], "600 K": [-57, -59, -64, null], "900 K": [-66, -68, -77, -46]}, "b": {"300 K": [34, 26, -44, null], "600 K": [40, 31, -50, null], "900 K": [38, 31, -33, -58]}, "c": {"300 K": [11, 4, -50, null], "600 K": [-11, -18, -71, null], "900 K": [-33, -38, -75, -47]}}, "conductivity_over_relaxation_time_1e18_per_ohm_m_s": {"300 K": [6.0, 6.0, 9.5, null], "600 K": [8.1, 8.2, 11, null], "900 K": [11, 11, 13, 50]}, "conductivity_over_relaxation_time_by_axis_1e18_per_ohm_m_s": {"a": {"300 K": [6.3, 6.5, 11, null], "600 K": [8.0, 8.2, 12, null], "900 K": [11, 11, 13, 44]}, "b": {"300 K": [7.4, 7.2, 10, null], "600 K": [10, 10, 12, null], "900 K": [15, 15, 16, 61]}, "c": {"300 K": [4.4, 4.4, 7.3, null], "600 K": [6.2, 6.2, 8.5, null], "900 K": [8.9, 9.0, 11, 44]}}, "undoped_seebeck_coefficient_microvolt_per_K": {"300 K": 6, "600 K": -4, "900 K": -12}, "undoped_seebeck_coefficient_with_scattering_by_density_of_states_microvolt_per_K": {"300 K": -66, "600 K": -74, "900 K": -69}, "undoped_seebeck_coefficient_by_axis_microvolt_per_K": {"a": {"300 K": -32, "600 K": -57, "900 K": -66}, "b": {"300 K": 35, "600 K": 41, "900 K": 38}, "c": {"300 K": 12, "600 K": -10, "900 K": -33}}, "undoped_conductivity_over_relaxation_time_1e18_per_ohm_m_s": {"300 K": 6.0, "600 K": 8.1, "900 K": 11}, "undoped_conductivity_over_relaxation_time_by_axis_1e18_per_ohm_m_s": {"a": {"300 K": 6.3, "600 K": 7.9, "900 K": 11}, "b": {"300 K": 7.4, "600 K": 10, "900 K": 15}, "c": {"300 K": 4.4, "600 K": 6.2, "900 K": 8.9}}, "undoped_carriers_of_each_sign_per_cm3": {"300 K": 3.8e+19, "600 K": 5.9e+19, "900 K": 9.4e+19}, "fermi_level_above_the_conduction_band_bottom_eV": {"300 K": [0.16, 0.16, 0.27, null], "600 K": [0.18, 0.19, 0.27, null], "900 K": [0.22, 0.22, 0.28, 0.7]}, "conductivity_mass_in_electron_masses": {"300 K": [0.27, 0.27, 0.3, null], "600 K": [0.29, 0.29, 0.32, null], "900 K": [0.33, 0.33, 0.34, 0.57]}, "seebeck_mass_in_electron_masses": {"300 K": [0.25, 0.25, 0.34, null], "600 K": [0.3, 0.3, 0.35, null], "900 K": [0.35, 0.35, 0.38, 0.58]}, "highest_power_factor_over_relaxation_time_1e10_W_per_m_K2_s": {"300 K": 1.9, "600 K": 6.9, "900 K": 14}, "doping_at_that_power_factor_per_cm3": {"300 K": 2e+20, "600 K": 3e+20, "900 K": 6e+20}, "seebeck_coefficient_at_that_power_factor_microvolt_per_K": {"300 K": -38, "600 K": -55, "900 K": -63}, "overlap_of_these_bands_eV": 0.21}, "ground_state": {"method": "r²SCAN+rVV10", "program": "dft", "energy_above_hull_meV_per_atom": 78, "magnetic_order": "none"}, "notes_on_the_results": {"notes": ["The undoped crystal's own electrons and holes change the coefficient by 10 μV/K or more up to 10¹⁹ per cm³ at 300 K, up to 10²⁰ at 600 K and up to 10²⁰ at 900 K, and the second set's often at heavier doping and lower temperature too. Those values, of which some even have their sign reversed, hang on the overlap, and on giving electrons and holes the same relaxation time. r²SCAN can close a real gap. HSE06 gives these bands a gap of 0.23 eV.", "The bands have an overlap of 0.21 eV, against an overlap of 0.22 eV without spin–orbit coupling. A narrow gap or an overlap can change much with the method, and these results with it.", "Within 0.3 eV of their bottom, the conduction bands have minima at the zone-boundary point k = (0, 1, 0) (one valley) and at a point near k = (0, 0.03, 0.06) (one valley, in one spin–orbit branch, 0.21 eV higher). Here k is in the reciprocal axes of the conventional cell. Valleys with a barrier of under 15 meV between them count as one. Where the coupling parts the spins, a valley that is named for a point may lie beside it.", "If the real crystal has a gap, even HSE06 may leave it too narrow or closed, since the structure was relaxed without one, which can move the bonds that set it.", "The undoped values hang on the overlap, and the coefficient above all on the assumption that electrons and holes have the same relaxation time. At 300 K the two sets disagree even in its sign, so the bands alone don't settle it.", "A null Seebeck coefficient at one doping is where the Fermi level would lie over 0.5 eV beyond the overlap, which wasn't calculated.", "The highest power factor is sought among the dopings of 10¹⁷ to 10²¹ per cm³ that give the coefficient the carriers' own sign, and leave the Fermi level within 0.5 eV of the overlap. At 300, 600 and 900 K its coefficient is under 100 μV/K in size, so the carriers' own conduction of heat would leave a poor thermoelectric."]}, "run_times": {"this_property": ["r²SCAN single point, 2 runs (8 atoms): 9 s (4×4×4 k-mesh) and 19 s (432 k-points) on 4 vCPUs (AMD EPYC).", "r²SCAN single point with band energies, 2 runs (8 atoms, 245 k-points): 23 s (bands at 183 k-points) and 42 s (bands at 602 k-points) on 16 vCPUs (AMD EPYC).", "r²SCAN single point with band energies (8 atoms, 245 k-points, bands at 11 k-points): 22 s on 4 vCPUs (AMD EPYC).", "r²SCAN+SOC single point with band energies, 4 runs (8 atoms, 245 k-points): from 31 s (bands at 45 k-points) to 76 s (bands at 252 k-points) on 16 vCPUs (AMD EPYC), summing to 3.4 min.", "BoltzTraP2, band interpolation and Boltzmann transport (8 atoms, 12 bands, 488 irreducible k-points): 16 s on 4 vCPUs (Intel Xeon).", "BoltzTraP2, band interpolation and search for valleys (8 atoms, 12 bands, 488 irreducible k-points): 14 s on 4 vCPUs (Intel Xeon).", "Together these used 77 vCPU-minutes."]}}